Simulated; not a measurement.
{"formula": "Nb2Mn3Al", "space_group": "P6_3/mmc", "property": "relaxed structure and formation energy", "method": {"name": "r²SCAN", "program": "dft", "known_error": "On magnetic metals in our tests, it missed measured formation enthalpies by 0.08 eV per atom and volumes by 2% on average. Its competing phases and elements may have used any of our builds. Put on one zero, their energies agreed within 0.13 meV per atom in nine of ten, but about one magnetic run in fifty ended in another state."}, "notes": ["A learned potential took the relaxation's first steps, and DFT finished it. No distortion of lower symmetry was looked for, except any that an order of spins or orbitals brings, so the crystal may be unstable against one.", "In our tests the cohesive energies of 22 transition metals missed by 0.4 eV per atom on average, and a compound carries its elements' errors in proportion.", "The states at the Fermi level are averaged over about 0.1 eV.", "The formation energy is relative to bcc Nb, antiferromagnetic δ-Mn (lower in r²SCAN than its usual form) and fcc Al.", "Our list of phases has no other structure of this formula, so none was compared.", "r²SCAN can give a metal moments that are too large, or that the real one lacks, and can choose the wrong order."], "caution": "Some of these results are doubtful; see the notes after them.", "values": {"formation_energy_eV_per_atom": -0.19, "energy_above_hull_meV_per_atom": 0, "cohesive_energy_eV_per_atom": 4.55, "band_gap_eV": 0.0, "states_at_fermi_level_per_eV_per_atom": 0.57, "unenhanced_sommerfeld_coefficient_mJ_per_K2_per_mol_of_atoms": 1.33, "density_g_per_cm3": 7.07, "volume_Å3_per_atom": 14.78, "magnetic_order": "antiferromagnetic", "kind_of_order_is_decided_in_this_method": true, "net_moment_μB_per_formula_unit": 0.0, "dimensions_of_bonding": 3, "is_polar": false, "nearest_neighbours_Å": {"Mn–Mn": 2.41, "Mn–Al": 2.54, "Nb–Mn": 2.92}, "neighbours": {"Nb": "9 Mn (6 at 2.92 and 3 at 2.95 Å), 3 Al at 2.92 Å and 4 Nb (1 at 3.05 and 3 at 3.07 Å)", "Mn": "4 Mn (2 at 2.41 and 2 at 2.57 Å), 2 Al at 2.54 Å and 6 Nb (4 at 2.92 and 2 at 2.95 Å) [icosahedron]", "Al": "6 Mn at 2.54 Å and 6 Nb at 2.92 Å [icosahedron]"}, "lowest_mixture_of_other_formulas": [{"formula": "Mn2NbAl", "space_group": "Fm-3m", "share_of_atoms": 0.5, "formation_energy_eV_per_atom": -0.233, "structure_is_from": "the Materials Project"}, {"formula": "NbMn2", "space_group": "P6_3/mmc", "share_of_atoms": 0.375, "formation_energy_eV_per_atom": -0.055, "structure_is_from": "the Materials Project"}, {"formula": "Nb2Al", "space_group": "P4_2/mnm", "share_of_atoms": 0.125, "formation_energy_eV_per_atom": -0.349, "structure_is_from": "the Materials Project"}], "energy_above_that_mixture_meV_per_atom": -9}, "structure": {"cell": {"a": 4.978, "c": 8.262}, "sites": [["Nb", "4f", "1/3", "2/3", 0.0651], ["Mn", "6h", 0.8282, 0.6564, 0.25], ["Al", "2a", 0, 0, 0]], "relaxed_in": "r²SCAN", "before_relaxation": {"source": "a calculated one from the Alexandria database", "space_group": "P6_3/mmc", "cell": {"a": 4.887, "c": 8.049}, "sites": [["Nb", "4f", "1/3", "2/3", 0.0649], ["Mn", "6h", 0.8261, 0.6522, 0.25], ["Al", "2a", 0, 0, 0]]}}, "notes_on_the_results": {"notes": ["The hull is built from a list of measured and predicted phases of these elements, in the same method. Most of those were relaxed by a learned potential and then loosely by DFT, which in a few left the potential's cell as it was. Where a further search of such a phase's structure and magnetic order ended lower and lowers the hull, that result counts.", "The relaxed crystal is itself among the listed phases, one from Alexandria.", "A non-collinear magnetic order, of which none was calculated, is likely to be lower.", "In its magnetic order, a distortion strains the crystal by up to 1.9% and shifts atoms by up to 0.03 Å, which is averaged out in the structure that is given."]}, "run_times": {"relaxation_and_ground_state": ["The learned potential PET-OMat, first guess at the structure, which DFT may not use (12 atoms): 7 s on 4 vCPUs (Intel Xeon).", "r²SCAN single point, 6 runs (12 atoms, spin-polarised): from 21 s (75 k-points) to 69 s (245 k-points, light settings) on 4 vCPUs, summing to 3.7 min.", "r²SCAN relaxation, 5 runs (12 atoms, 320 k-points, spin-polarised): from 85 s to 5.1 min (both of those: 7 steps) on 4 vCPUs, summing to 14 min.", "r²SCAN single point, 24 runs: from 6 s (12 atoms, 245 k-points, light settings) to 3.0 min (12 atoms, 500 k-points, spin-polarised) on 4 vCPUs, summing to 15 min.", "r²SCAN single point, 8 runs (spin-polarised, light settings): from 4 s (12 atoms, 245 k-points) to 18 s (24 atoms, 120 k-points) on 16 vCPUs, summing to 1.8 min.", "r²SCAN single point (24 atoms, 120 k-points, spin-polarised, light settings): 3 s on one H100 GPU.", "r²SCAN single point with band energies (12 atoms, 500 k-points, bands at 200 k-points, spin-polarised): 86 s on 4 vCPUs (AMD EPYC 9R45).", "Together these used 2.7 vCPU-hours and 3 s of an H100."]}}